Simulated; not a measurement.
{"formula": "Fr4PuO5", "space_group": "I4", "property": "electric field gradients and quadrupole couplings", "method": {"name": "r²SCAN+U (U = 1 eV on Pu)", "program": "dft", "known_error": "In our tests on 74 crystals, none a known magnet or with a U, 83 quadrupole couplings lay typically 10% from the measured ones, but small ones can be far off, and in four salts with nearly degenerate d orbitals Fe's Mössbauer splittings were mostly 1.6 to 3 times too large."}, "notes": ["The gradients are for atoms at rest. Vzz is the tensor's principal value of largest size. A coupling is the size of eQVzz/h, for the isotope's tabulated quadrupole moment Q (Stone, IAEA, INDC(NDS)-0833, 2021). A site's number counts its element's sites in the structure's order.", "Spin–orbit coupling is left out, which can move the gradients at and beside Pu. In our tests it moved some heavy elements' by next to nothing, and Bi's in Bi₂Se₃ by over half.", "We haven't compared a gradient at Fr with measurement, so the known error doesn't cover it.", "The gradients are those of the magnetic state, whose order, uneven filling of the orbitals or slight distortion can give a site a gradient or an asymmetry that the structure's symmetry forbids. Where it makes a site's atoms differ, the largest is given. An NQR line leaves out the hyperfine field of that order, which would split it.", "The remaining notes are on the crystal's structure and ground state.", "Nearly all the compounds of Fr from which the hull is built are copies of like elements' compounds, so a missing competing phase is likelier than usual.", "r²SCAN+U can choose the wrong magnetic order, or give one to a crystal that really has none."], "caution": "The crystal's structure or ground state is in some doubt; see the notes after the results.", "structure": {"cell": {"a": 9.169, "c": 6.166}, "sites": [["Fr", "8c", 0.0969, 0.2971, 0], ["Pu", "2a", 0, 0, 0.4735], ["O", "2a", 0, 0, 0.1373], ["O", "8c", 0.0729, 0.2046, 0.5014]], "relaxed_in": "r²SCAN+U (U = 1 eV on Pu)", "starting_structure": "a guess, made by putting other elements into another crystal's structure, with its cell estimated from like compounds, by learned potentials and a fit to DFT's volumes"}, "values": {"sites": {"Fr": {"Vzz_1e21_V_per_m2": -28.0, "asymmetry": 0.78}, "Pu": {"Vzz_1e21_V_per_m2": null}, "O1": {"Vzz_1e21_V_per_m2": -0.32, "asymmetry": 0.0, "Vzz_axis": "along c (towards a neighbouring Pu)", "isotope": "17O", "quadrupole_coupling_size_MHz": 0.198, "highest_NQR_line_MHz": 0.06}, "O2": {"Vzz_1e21_V_per_m2": 4.43, "asymmetry": 0.77, "Vzz_axis": "at 17° to its shortest bond (to Pu)", "isotope": "17O", "quadrupole_coupling_size_MHz": 2.74, "highest_NQR_line_MHz": 0.753}}}, "ground_state": {"method": "r²SCAN+U", "program": "dft", "energy_above_hull_meV_per_atom": 8, "magnetic_order": "antiferromagnetic"}, "notes_on_the_results": {"notes": ["In 10²¹ V/m², Vzz comes out as +49.9 (asymmetry 0.00) at Pu. That isn't given as a value, since the f shell may be partly filled, and this calculation can't be relied on for which of its orbitals are filled.", "By Löwdin's projections, O1's p orbital along the axis of Vzz holds 1.69 electrons, and the two across it 1.68 each on average; O2's p orbital along the axis of Vzz holds 1.55 electrons, and the two across it 1.68 each on average. These counts move charge from anions to cations, so they compare only between sites with like neighbours, and to about 0.03 electron. In our tests an imbalance of under 0.2 electron followed the gradient poorly.", "The remaining notes are on the crystal's structure and ground state.", "The ground state's moments on plutonium are the spins alone, without the orbital moments that spin–orbit coupling brings. The real moments on plutonium, and their order, may be quite different, or they may vanish.", "The electrons with a U may settle in several states, and this is the lowest that a search found in this cell."]}, "run_times": {"this_property": ["r²SCAN+U single point with electric field gradients (20 atoms, 96 k-points, spin-polarised): 65 s on 16 vCPUs (AMD EPYC).", "r²SCAN+U single point (20 atoms, 96 k-points, spin-polarised): 2.9 min on 16 vCPUs (Intel Xeon).", "Together these used 64 vCPU-minutes."]}}